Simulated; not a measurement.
{"material": "Al₀.₀₆₂₅Ga₀.₉₃₇₅N/Al₀.₅Ga₀.₅N on GaN(0001)", "family": "junctions of wurtzite nitrides and oxides", "design": {"substrate": "GaN", "face": "0001", "first": "Al0.0625Ga0.9375N", "second": "Al0.5Ga0.5N"}, "junction": "Al₀.₀₆₂₅Ga₀.₉₃₇₅N/Al₀.₅Ga₀.₅N on GaN(0001)", "substrate": "GaN", "face": "0001", "method": "VASP. Each layer is strained to the substrate's lattice and relaxed in r²SCAN+rVV10. Its band edges are HSE06's, plus the shift that spin–orbit coupling gives the valence edge in r²SCAN. A superlattice of the two, relaxed in r²SCAN, lines them up. An alloy's conduction edge is the centre of its lowest unfolded valley.", "check_against_measurements": {"summary": "Against ten measured wurtzite junctions, all with GaN or ZnO as one side, changes in the barrier for holes were worse than predicting none. That comes from ScAlN on GaN, which missed a second-hand value (Jin et al., 2020, as quoted by Lonergan et al., 2026) by 0.79 eV. Our DFT code gives the same barrier within 0.01, and the cause is unchecked. Scandium was left out of these rules after that was seen. The other nine missed by 0.07 on average, where their measured barriers average only 0.11 and none is over 0.25, so they miss the bar too. Of four barriers for electrons, two came out at about half the measured value, and one at over twice it. Larger barriers are unchecked, and the gaps weren't scored.", "properties": {"barrier for electrons": {"bar": "missed, with only four measured junctions against the six needed, which were 0.18 eV off on barriers that average 0.33", "least_change_taken_as_resolved": "0.35 eV"}, "barrier for holes": {"bar": "missed, with an error in a change of 0.25 eV, or 0.09 without one junction with scandium, where predicting no change has 0.17 and the bar is half of that", "least_change_taken_as_resolved": "0.35 eV"}}, "failed": {"barrier for holes, counting one junction with scandium, which was then left out of the family": "an error in a change of 0.25 eV, against a bar of 0.09 and 0.17 for predicting no change"}}, "limits": "The atoms are at rest and the interfaces abrupt. Each layer is taken as coherent and uniform, whether or not it could be grown so. This method's gaps are mostly too small, by up to about 0.3 eV in cubic III–V compounds, 0.5 in cubic II–VI ones and 0.9 in ZnO, so it can close a narrow gap that is really open. On this polar face the layers' polarisation gives them fields. The barriers are the steps at the interfaces, without those. An alloy's small cell can split its top valence bands without any strain, which lifts its valence edge. The small cell also mixes the valleys, so the conduction edge can lie 0.3 eV above the cell's lowest level, and is then uncertain by about 0.1. The line-up is the mean over two cuts of the alloy's cell, of which the first is shown.", "definition": "A barrier is the step in energy that a carrier meets in passing from the first layer into the second, as the mean of the superlattice's two interfaces. For electrons it is the second layer's conduction edge less the first's, and for holes the first layer's valence edge less the second's.", "barriers_eV": {"HSE06": {"electrons": 0.491, "holes": 0.281}, "HSE06 with spin–orbit coupling": {"electrons": 0.491, "holes": 0.284}}, "alignment_as_calculated": "of type I, with both carriers in the first layer, though its smaller barrier is near enough to zero for the method's error to change the type", "fields_along_0001_in_the_superlattices_layers_MV_per_cm": [-2.2, 1.9], "first_layer": {"material": "Al0.0625Ga0.9375N", "cell": "one special quasirandom structure of 32 atoms", "unstrained_a_by_Vegards_law_A": 3.177, "mean_strain_in_plane_percent": 0.16, "strain_along_growth_axis_percent": -0.05, "mean_tensile_stress_in_plane_GPa": 0.8, "mean_bond_lengths_A": {"Al–N": 1.897, "Ga–N": 1.948}, "band_gap_eV": {"HSE06": 3.349, "HSE06 with spin–orbit coupling": 3.346}, "HSE06_valleys_above_conduction_edge_eV": {"Γ": [0.0], "U": [2.1, 2.1, 2.1], "K": [2.98], "M": [3.01, 3.01, 3.01]}, "r2SCAN_splitting_of_top_two_valence_bands_by_strain_and_the_cells_low_symmetry_eV": 0.004, "structure_before_relaxing": {"cell_A": [[6.364, 0.0, 0.0], [-3.182, 5.511, 0.0], [0.0, 0.0, 10.326]], "symbols": ["Al", "N", "Ga", "N", "Ga", "N", "Ga", "N", "Ga", "N", "Ga", "N", "Ga", "N", "Ga", "N", "Ga", "N", "Ga", "N", "Ga", "N", "Ga", "N", "Ga", "N", "Ga", "N", "Ga", "N", "Ga", "N"], "positions_A": [[0.0, 1.837, 1.291], [0.0, 1.837, 3.227], [1.591, 0.919, 3.872], [1.591, 0.919, 0.645], [0.0, 1.837, 6.454], [0.0, 1.837, 8.39], [1.591, 0.919, 9.035], [1.591, 0.919, 5.809], [-1.591, 4.593, 1.291], [-1.591, 4.593, 3.227], [0.0, 3.674, 3.872], [0.0, 3.674, 0.645], [-1.591, 4.593, 6.454], [-1.591, 4.593, 8.39], [0.0, 3.674, 9.035], [0.0, 3.674, 5.809], [3.182, 1.837, 1.291], [3.182, 1.837, 3.227], [4.773, 0.919, 3.872], [4.773, 0.919, 0.645], [3.182, 1.837, 6.454], [3.182, 1.837, 8.39], [4.773, 0.919, 9.035], [4.773, 0.919, 5.809], [1.591, 4.593, 1.291], [1.591, 4.593, 3.227], [3.182, 3.674, 3.872], [3.182, 3.674, 0.645], [1.591, 4.593, 6.454], [1.591, 4.593, 8.39], [3.182, 3.674, 9.035], [3.182, 3.674, 5.809]]}, "structure_after_relaxing": {"cell_A": [[6.364, 0.0, 0.0], [-3.182, 5.511, 0.0], [0.0, 0.0, 10.33]], "symbols": ["Al", "N", "Ga", "N", "Ga", "N", "Ga", "N", "Ga", "N", "Ga", "N", "Ga", "N", "Ga", "N", "Ga", "N", "Ga", "N", "Ga", "N", "Ga", "N", "Ga", "N", "Ga", "N", "Ga", "N", "Ga", "N"], "positions_A": [[-0.0, 1.837, 1.282], [-0.0, 1.837, 3.179], [1.585, 0.922, 3.859], [1.556, 0.939, 0.671], [0.0, 1.837, 6.452], [-0.0, 1.837, 8.399], [1.588, 0.92, 9.043], [1.589, 0.92, 5.811], [-1.59, 4.594, 1.284], [-1.591, 4.593, 3.234], [-0.0, 3.667, 3.859], [0.0, 3.634, 0.671], [-1.589, 4.594, 6.45], [-1.588, 4.594, 8.404], [-0.0, 3.671, 9.043], [-0.0, 3.672, 5.811], [3.182, 1.836, 1.284], [3.182, 1.837, 3.234], [4.779, 0.922, 3.859], [4.808, 0.939, 0.671], [3.182, 1.835, 6.45], [3.182, 1.834, 8.404], [4.776, 0.92, 9.043], [4.775, 0.92, 5.811], [1.59, 4.594, 1.284], [1.591, 4.593, 3.234], [3.182, 3.674, 3.868], [3.182, 3.674, 0.65], [1.589, 4.594, 6.45], [1.588, 4.594, 8.404], [3.182, 3.674, 9.033], [3.182, 3.674, 5.82]]}}, "second_layer": {"material": "Al0.5Ga0.5N", "cell": "one special quasirandom structure of 32 atoms", "unstrained_a_by_Vegards_law_A": 3.142, "mean_strain_in_plane_percent": 1.27, "strain_along_growth_axis_percent": -0.5, "mean_tensile_stress_in_plane_GPa": 6.0, "mean_bond_lengths_A": {"Al–N": 1.906, "Ga–N": 1.957}, "band_gap_eV": {"HSE06": 4.12, "HSE06 with spin–orbit coupling": 4.121}, "HSE06_valleys_above_conduction_edge_eV": {"Γ": [0.0], "U": [1.61, 1.62, 1.62], "K": [2.23], "M": [2.25, 2.27, 2.3]}, "r2SCAN_splitting_of_top_two_valence_bands_by_strain_and_the_cells_low_symmetry_eV": 0.084, "structure_before_relaxing": {"cell_A": [[6.364, 0.0, 0.0], [-3.182, 5.511, 0.0], [0.0, 0.0, 10.075]], "symbols": ["Al", "N", "Al", "N", "Ga", "N", "Ga", "N", "Al", "N", "Al", "N", "Ga", "N", "Ga", "N", "Al", "N", "Ga", "N", "Al", "N", "Ga", "N", "Ga", "N", "Al", "N", "Ga", "N", "Al", "N"], "positions_A": [[0.0, 1.837, 1.259], [0.0, 1.837, 3.149], [1.591, 0.919, 3.778], [1.591, 0.919, 0.63], [0.0, 1.837, 6.297], [0.0, 1.837, 8.186], [1.591, 0.919, 8.816], [1.591, 0.919, 5.667], [-1.591, 4.593, 1.259], [-1.591, 4.593, 3.149], [0.0, 3.674, 3.778], [0.0, 3.674, 0.63], [-1.591, 4.593, 6.297], [-1.591, 4.593, 8.186], [0.0, 3.674, 8.816], [0.0, 3.674, 5.667], [3.182, 1.837, 1.259], [3.182, 1.837, 3.149], [4.773, 0.919, 3.778], [4.773, 0.919, 0.63], [3.182, 1.837, 6.297], [3.182, 1.837, 8.186], [4.773, 0.919, 8.816], [4.773, 0.919, 5.667], [1.591, 4.593, 1.259], [1.591, 4.593, 3.149], [3.182, 3.674, 3.778], [3.182, 3.674, 0.63], [1.591, 4.593, 6.297], [1.591, 4.593, 8.186], [3.182, 3.674, 8.816], [3.182, 3.674, 5.667]]}, "structure_after_relaxing": {"cell_A": [[6.364, 0.0, 0.0], [-3.182, 5.511, 0.0], [0.0, 0.0, 10.101]], "symbols": ["Al", "N", "Al", "N", "Ga", "N", "Ga", "N", "Al", "N", "Al", "N", "Ga", "N", "Ga", "N", "Al", "N", "Ga", "N", "Al", "N", "Ga", "N", "Ga", "N", "Al", "N", "Ga", "N", "Al", "N"], "positions_A": [[0.003, 1.836, 1.266], [0.034, 1.854, 3.161], [1.595, 0.919, 3.743], [1.593, 0.917, 0.713], [0.009, 1.838, 6.275], [0.005, 1.837, 8.224], [1.597, 0.92, 8.846], [1.63, 0.937, 5.647], [-1.597, 4.591, 1.264], [-1.597, 4.592, 3.171], [-0.006, 3.673, 3.743], [-0.037, 3.654, 0.701], [-1.593, 4.594, 6.276], [-1.627, 4.577, 8.237], [-0.005, 3.676, 8.846], [-0.002, 3.676, 5.636], [3.18, 1.844, 1.257], [3.146, 1.862, 3.148], [4.768, 0.926, 3.761], [4.771, 0.96, 0.695], [3.174, 1.842, 6.285], [3.175, 1.879, 8.19], [4.765, 0.925, 8.831], [4.736, 0.938, 5.715], [1.6, 4.587, 1.256], [1.596, 4.553, 3.208], [3.188, 3.669, 3.759], [3.223, 3.651, 0.635], [1.595, 4.584, 6.285], [1.625, 4.571, 8.251], [3.185, 3.668, 8.833], [3.185, 3.631, 5.653]]}}, "superlattice_before_relaxing": {"cell_A": [[6.364, 0.0, 0.0], [-3.182, 5.511, 0.0], [0.0, 0.0, 30.647]], "symbols": ["Al", "N", "Ga", "N", "Ga", "N", "Ga", "N", "Ga", "N", "Ga", "N", "Ga", "N", "Ga", "N", "Ga", "N", "Ga", "N", "Ga", "N", "Ga", "N", "Ga", "N", "Ga", "N", "Ga", "N", "Ga", "N", "Al", "N", "Ga", "N", "Ga", "N", "Ga", "N", "Ga", "N", "Ga", "N", "Ga", "N", "Ga", "N", "Al", "N", "Al", "N", "Ga", "N", "Ga", "N", "Al", "N", "Al", "N", "Ga", "N", "Ga", "N", "Al", "N", "Ga", "N", "Al", "N", "Ga", "N", "Ga", "N", "Al", "N", "Ga", "N", "Al", "N", "Al", "N", "Al", "N", "Al", "N", "Al", "N", "Al", "N", "Ga", "N", "Ga", "N", "Al", "N"], "positions_A": [[-0.0, 1.837, 1.282], [-0.0, 1.837, 3.179], [1.585, 0.922, 3.859], [1.556, 0.939, 0.671], [0.0, 1.837, 6.452], [-0.0, 1.837, 8.399], [1.588, 0.92, 9.043], [1.589, 0.92, 5.811], [-1.59, 4.594, 1.284], [-1.591, 4.593, 3.234], [-0.0, 3.667, 3.859], [-0.0, 3.634, 0.671], [-1.589, 4.594, 6.45], [-1.588, 4.594, 8.404], [-0.0, 3.671, 9.043], [-0.0, 3.672, 5.811], [3.182, 1.836, 1.284], [3.182, 1.837, 3.234], [4.779, 0.922, 3.859], [4.808, 0.939, 0.671], [3.182, 1.835, 6.45], [3.182, 1.834, 8.404], [4.776, 0.92, 9.043], [4.775, 0.92, 5.811], [1.59, 4.594, 1.284], [1.591, 4.593, 3.234], [3.182, 3.674, 3.868], [3.182, 3.674, 0.65], [1.589, 4.594, 6.45], [1.588, 4.594, 8.404], [3.182, 3.674, 9.033], [3.182, 3.674, 5.82], [-0.0, 1.837, 11.612], [-0.0, 1.837, 13.509], [1.585, 0.922, 14.189], [1.556, 0.939, 11.001], [-1.59, 4.594, 11.615], [-1.591, 4.593, 13.565], [-0.0, 3.667, 14.189], [-0.0, 3.634, 11.001], [3.182, 1.836, 11.615], [3.182, 1.837, 13.565], [4.779, 0.922, 14.189], [4.808, 0.939, 11.001], [1.59, 4.594, 11.615], [1.591, 4.593, 13.565], [3.182, 3.674, 14.199], [3.182, 3.674, 10.98], [0.003, 1.836, 16.761], [0.034, 1.854, 18.657], [1.595, 0.919, 19.239], [1.593, 0.917, 16.208], [0.009, 1.838, 21.771], [0.005, 1.837, 23.72], [1.597, 0.92, 24.341], [1.63, 0.937, 21.143], [-1.597, 4.591, 16.759], [-1.597, 4.592, 18.667], [-0.006, 3.673, 19.239], [-0.037, 3.654, 16.197], [-1.593, 4.594, 21.772], [-1.627, 4.577, 23.732], [-0.005, 3.676, 24.341], [-0.002, 3.676, 21.131], [3.18, 1.844, 16.753], [3.146, 1.862, 18.644], [4.768, 0.926, 19.257], [4.771, 0.96, 16.19], [3.174, 1.842, 21.78], [3.175, 1.879, 23.686], [4.765, 0.925, 24.327], [4.736, 0.938, 21.211], [1.6, 4.587, 16.752], [1.596, 4.553, 18.703], [3.188, 3.669, 19.255], [3.223, 3.651, 16.13], [1.595, 4.584, 21.781], [1.625, 4.571, 23.747], [3.185, 3.668, 24.329], [3.185, 3.631, 21.149], [0.003, 1.836, 26.862], [0.034, 1.854, 28.758], [1.595, 0.919, 29.34], [1.593, 0.917, 26.309], [-1.597, 4.591, 26.86], [-1.597, 4.592, 28.767], [-0.006, 3.673, 29.34], [-0.037, 3.654, 26.297], [3.18, 1.844, 26.854], [3.146, 1.862, 28.745], [4.768, 0.926, 29.358], [4.771, 0.96, 26.291], [1.6, 4.587, 26.853], [1.596, 4.553, 28.804], [3.188, 3.669, 29.355], [3.223, 3.651, 26.231]]}, "superlattice_after_relaxing": {"cell_A": [[6.364, 0.0, 0.0], [-3.182, 5.511, 0.0], [0.0, 0.0, 30.647]], "symbols": ["Al", "N", "Ga", "N", "Ga", "N", "Ga", "N", "Ga", "N", "Ga", "N", "Ga", "N", "Ga", "N", "Ga", "N", "Ga", "N", "Ga", "N", "Ga", "N", "Ga", "N", "Ga", "N", "Ga", "N", "Ga", "N", "Al", "N", "Ga", "N", "Ga", "N", "Ga", "N", "Ga", "N", "Ga", "N", "Ga", "N", "Ga", "N", "Al", "N", "Al", "N", "Ga", "N", "Ga", "N", "Al", "N", "Al", "N", "Ga", "N", "Ga", "N", "Al", "N", "Ga", "N", "Al", "N", "Ga", "N", "Ga", "N", "Al", "N", "Ga", "N", "Al", "N", "Al", "N", "Al", "N", "Al", "N", "Al", "N", "Al", "N", "Ga", "N", "Ga", "N", "Al", "N"], "positions_A": [[0.006, 1.84, 1.258], [0.004, 1.838, 3.161], [1.584, 0.921, 3.841], [1.554, 0.938, 0.621], [-0.001, 1.837, 6.438], [-0.0, 1.837, 8.396], [1.589, 0.92, 9.039], [1.589, 0.919, 5.802], [-1.591, 4.594, 1.256], [-1.591, 4.593, 3.215], [-0.0, 3.667, 3.839], [-0.005, 3.631, 0.626], [-1.589, 4.593, 6.44], [-1.588, 4.594, 8.404], [0.001, 3.671, 9.041], [-0.0, 3.672, 5.801], [3.173, 1.838, 1.265], [3.179, 1.838, 3.22], [4.78, 0.922, 3.831], [4.806, 0.94, 0.684], [3.183, 1.834, 6.437], [3.183, 1.834, 8.402], [4.776, 0.919, 9.041], [4.775, 0.919, 5.796], [1.588, 4.584, 1.26], [1.591, 4.589, 3.217], [3.182, 3.674, 3.851], [3.184, 3.672, 0.612], [1.589, 4.594, 6.437], [1.589, 4.594, 8.402], [3.182, 3.674, 9.03], [3.183, 3.674, 5.812], [0.002, 1.837, 11.614], [0.003, 1.836, 13.518], [1.585, 0.921, 14.205], [1.556, 0.939, 11.004], [-1.589, 4.595, 11.614], [-1.589, 4.595, 13.571], [-0.003, 3.665, 14.2], [0.002, 3.633, 11.008], [3.182, 1.835, 11.617], [3.181, 1.835, 13.576], [4.781, 0.926, 14.202], [4.809, 0.938, 11.008], [1.59, 4.594, 11.623], [1.591, 4.593, 13.586], [3.188, 3.674, 14.208], [3.182, 3.674, 10.988], [0.005, 1.837, 16.754], [0.036, 1.857, 18.651], [1.596, 0.92, 19.242], [1.588, 0.918, 16.181], [0.009, 1.838, 21.779], [0.004, 1.838, 23.728], [1.598, 0.921, 24.354], [1.631, 0.938, 21.144], [-1.591, 4.595, 16.755], [-1.592, 4.595, 18.661], [-0.005, 3.674, 19.246], [-0.038, 3.651, 16.165], [-1.595, 4.594, 21.778], [-1.628, 4.577, 23.738], [-0.006, 3.677, 24.353], [-0.001, 3.676, 21.136], [3.179, 1.838, 16.742], [3.146, 1.858, 18.635], [4.768, 0.927, 19.26], [4.777, 0.962, 16.169], [3.175, 1.844, 21.786], [3.175, 1.881, 23.691], [4.764, 0.927, 24.342], [4.737, 0.939, 21.213], [1.592, 4.591, 16.75], [1.593, 4.555, 18.7], [3.188, 3.668, 19.249], [3.221, 3.655, 16.165], [1.596, 4.584, 21.79], [1.625, 4.571, 23.757], [3.186, 3.668, 24.344], [3.185, 3.631, 21.145], [0.003, 1.837, 26.877], [0.035, 1.858, 28.766], [1.587, 0.919, 29.366], [1.593, 0.917, 26.322], [-1.596, 4.591, 26.88], [-1.594, 4.592, 28.787], [-0.008, 3.668, 29.374], [-0.039, 3.655, 26.307], [3.179, 1.843, 26.878], [3.145, 1.859, 28.772], [4.775, 0.926, 29.382], [4.77, 0.961, 26.306], [1.596, 4.587, 26.873], [1.591, 4.552, 28.824], [3.187, 3.672, 29.374], [3.222, 3.65, 26.248]]}, "run_times": ["r²SCAN+rVV10 relaxation of a strained layer in VASP, 2 runs (32 atoms): 1,066 to 1,335 s each on 16 vCPUs (Intel Xeon).", "r²SCAN and HSE06 levels of a strained layer in VASP, 2 runs (32 atoms): 1,725 to 3,605 s each on 16 vCPUs (AMD EPYC, Intel Xeon).", "r²SCAN levels of a strained layer, without and with spin–orbit coupling, in VASP, 2 runs (32 atoms): 636 to 864 s each on 16 vCPUs (Intel Xeon).", "r²SCAN relaxation of the superlattice in VASP, 2 runs (96 atoms): 1,047 to 1,337 s each on 60 vCPUs (AMD EPYC, Intel Xeon)."]}